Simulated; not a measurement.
{"formula": "Rb3TaPoSe3", "space_group": "R3m", "property": "electric field gradients and quadrupole couplings", "method": {"name": "r²SCAN+rVV10", "program": "dft", "known_error": "In our tests on 74 crystals, 83 quadrupole couplings of various elements lay typically 10% from the measured ones, and within 25% four times in five, though small ones can be far off."}, "notes": ["The gradients are for atoms at rest. Vzz is the tensor's principal value of largest size. A coupling is the size of eQVzz/h, for the isotope's tabulated quadrupole moment Q (Stone, IAEA, INDC(NDS)-0833, 2021).", "Spin–orbit coupling is left out, which can move the gradients at and beside Ta and Po. In our tests it moved some heavy elements' by next to nothing, and Bi's in Bi₂Se₃ by over half.", "We haven't compared a gradient at Po with measurement, so the known error doesn't cover it.", "The remaining notes are on the crystal's structure and ground state.", "Nearly all the compounds of Po from which the hull is built are copies of like elements' compounds, so a missing competing phase is likelier than usual.", "Without spin–orbit coupling, the gap in r²SCAN+rVV10 of a compound of Pb, Bi or Po can be far wider than the real one, as it is in PbTe and Bi₂Te₃.", "With spin–orbit coupling a gap in r²SCAN+rVV10 is usually too narrow, so it needn't be nearer the real one than the gap without."], "structure": {"cell": {"a": 11.247, "c": 8.173}, "sites": [["Rb", "9b", 0.1478, 0.8522, 0], ["Ta", "3a", 0, 0, 0.6233], ["Po", "3a", 0, 0, 0.286], ["Se", "9b", 0.218, 0.782, 0.3899]], "relaxed_in": "r²SCAN+rVV10", "starting_structure": "a guess, made by putting other elements into another crystal's structure, with its cell estimated from like compounds, by learned potentials and a fit to DFT's volumes"}, "values": {"sites": {"Rb": {"Vzz_1e21_V_per_m2": -4.54, "asymmetry": 0.24, "Vzz_axis": "at 36° to its shortest bond (to Se)", "isotope": "87Rb", "quadrupole_coupling_size_MHz": 14.6, "highest_NQR_line_MHz": 7.39}, "Ta": {"Vzz_1e21_V_per_m2": 7.62, "asymmetry": 0.0, "isotope": "181Ta", "quadrupole_coupling_size_MHz": 584, "highest_NQR_line_MHz": 125}, "Po": {"Vzz_1e21_V_per_m2": 28.5, "asymmetry": 0.0}, "Se": {"Vzz_1e21_V_per_m2": 3.75, "asymmetry": 0.11}}}, "ground_state": {"method": "r²SCAN+rVV10", "program": "dft", "energy_above_hull_meV_per_atom": 37, "magnetic_order": "none"}, "run_times": {"this_property": ["r²SCAN+rVV10 single point with electric field gradients (8 atoms, 175 k-points): 47 s on 4 vCPUs (Intel Xeon)."]}}